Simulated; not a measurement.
{"formula": "VCrPt2", "space_group": "P4/mmm", "property": "magnetic ground state among collinear orders", "method": {"name": "r²SCAN", "program": "dft", "known_error": "On metals of V to Ni other than oxides and halides in our tests, it told rightly whether a magnet has a net moment or is an antiferromagnet in 82 of 96, made strong magnets' net moments 14% too large on average, and gave moments to 13 of 22 that have no magnetic order. Its competing phases and elements may have used any of our builds. Put on one zero, their energies agreed within 0.13 meV per atom in nine of ten, but about one magnetic run in fifty ended in another state."}, "notes": ["The moments are spins alone, and a site's is that within a sphere whose radius is about 0.4 of its atom's shortest bond.", "The values with spin–orbit coupling rest on a further run, with no atom moved and the spins started along c. All the others leave it out.", "Moments that are too large can reverse the polarisation's sign, as they do in iron.", "r²SCAN puts the magnetic metals Cr, Fe and Co too low in energy beside many of their compounds, so one that has been made can seem unstable, most of all where that element is among its competing phases.", "In our tests r²SCAN made most magnetic metals' net moments too large, a few by over half. A weak moment can be several times too large, and even a large one may not be real."], "caution": "Some of these results are doubtful; see the notes after them.", "structure": {"cell": {"a": 3.861, "c": 3.833}, "sites": [["V", "1a", 0, 0, 0], ["Cr", "1c", 0.5, 0.5, 0], ["Pt", "2e", 0, 0.5, 0.5]], "relaxed_in": "r²SCAN", "starting_structure": "a calculated one from the Open Quantum Materials Database"}, "values": {"magnetic_order": "ferrimagnetic", "kind_of_order_is_decided_in_this_method": true, "net_moment_μB_per_formula_unit": 1.3, "magnetisation_T": 0.27, "site_moments_μB": {"V": -1.61, "Cr": 2.88}, "spin_polarisation_at_fermi_level_percent": -21, "with_spin_orbit": {"sizes_of_spin_moments_μB": {"V": 1.59, "Cr": 2.86}, "net_spin_moment_μB_per_formula_unit": 1.29}, "without_it_on_the_same_k_points": {"sizes_of_spin_moments_μB": {"V": 1.62, "Cr": 2.88}, "net_spin_moment_μB_per_formula_unit": 1.29}, "list_of_orders": [{"order": "the ground state's order (spins opposed in all of the Cr–V pairs at 2.73 Å, none of the V–V pairs at 3.83 Å and none of the Cr–Cr pairs at 3.83 Å)", "energy_meV_per_magnetic_atom": 0}, {"order": "spins opposed in all of the Cr–V pairs at 2.73 Å, all of the V–V pairs at 3.83 Å and all of the Cr–Cr pairs at 3.83 Å", "energy_meV_per_magnetic_atom": 133}, {"order": "spins opposed in half of the Cr–V pairs at 2.73 Å, all of the V–V pairs at 3.83 Å and all of the Cr–Cr pairs at 3.83 Å", "energy_meV_per_magnetic_atom": 170}]}, "ground_state": {"method": "r²SCAN", "program": "dft", "energy_above_hull_meV_per_atom": 35}, "notes_on_the_results": {"notes": ["By their coarse meshes of k-points, the list's energies can be several meV off.", "The polarisation is averaged over about 0.1 eV, and is negative since it favours the minority spin.", "Spins are opposed in all of the Cr–V pairs at 2.73 Å and in none of the Cr–Cr pairs at 3.83 Å.", "This is the lowest state found from ten collinear starts. The list's distances and energies, per V or Cr atom, are from rougher runs with fewer k-points, on the structure relaxed from parallel spins. Some spins of a parallel start turned over by themselves, so there is no relaxed parallel state to compare with. The list leaves out further states, from +170 up."]}}